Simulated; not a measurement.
{"series": "Co through graphene with no defect, under biaxial tension", "what_changes": "the strain", "about": "These values are gathered from the members' own records, and the series may have further members that aren't given here. A pair of members is compared in the methods that have both. The methods disagree on it if two put it in opposite orders, each by more than any stated margin, and it's otherwise too close to tell if one is within that margin. Signs are counted likewise. A percentage is null where the mean size is within the margin. Agreement between methods doesn't show that they're right.", "quantities": [{"quantity": "the barrier for one neutral atom to pass through, from where it lands on the upper face (0 where it falls into the opening; a low one can hide a deep trap, as it leaves out the energy to get away), in eV", "methods_and_checks": ["Plane-wave PAW DFT in our DFT code, on a neutral, free-standing sheet. r²SCAN+rVV10 (in TaS₂ and NbS₂, rev-vdW-DF2) relaxed the minima and paths, which the learned potential PET-MAD-S 1.6 proposed, and the other functionals are single points at its structures. The barriers are unchecked, as we found no measured one for a metal's passage through a known opening. Against related measurements, mostly on supported sheets or bulk crystals, r²SCAN+rVV10 missed two of our marks. Taking a top under the free atom's energy plus 0.3 eV as passable, it gave 4 of 5 reported outcomes (3 of them inferred with DFT's help), but not the only one that was blocked, Au at bilayer silica. For K on graphene it gave a binding 46% (0.46 eV) stronger, and a height just over 7% lower, than those on graphite, against marks of 25% and 7%. It met our marks on 6 bond lengths in graphene's holes (1.2% off on average; 4 are EXAFS fits of N-doped carbon powders) and on adatoms' sites and magnetism (5 of 6 right, but not Co's site). The search can miss a lower path or minimum. A second one, with other random starts and twice the effort, moved 5 of 58 random cases' barriers by over 0.1 eV: one down by 0.4 eV (53%), and four up by 8 to 14%. Another learned potential led DFT to a barrier over 0.1 eV lower in 2 of 27 (by 4 to 5%), and to such a deeper minimum in 1 of 28 (by 7% of its binding). Cells about twice as large moved 10 barriers by 0.05 eV on average (1.5% of their mean, but 45% of the smallest), and their binding energies by up to 7%, though the cases that depend most on the k-mesh weren't among them. In 4 cases VASP, on the same structures, differed by up to 0.02 eV in the barrier (at most 8%) and up to 0.13 eV in the binding energy (29% of that one)."], "members": [{"member": "0%", "note": "In r²SCAN+rVV10 the cell's moment is 3 μB at the upper landing and 1 at the top, so the barrier assumes that the spin changes freely on the way.", "r²SCAN+rVV10": 7.87, "HSE06+rVV10": 8.92, "rev-vdW-DF2": 6.99, "RPBE": 6.94}, {"member": "2%", "note": "In r²SCAN+rVV10 the cell's moment is 3 μB at the upper landing and 1 at the top, so the barrier assumes that the spin changes freely on the way.", "r²SCAN+rVV10": 6.63, "HSE06+rVV10": 7.26, "rev-vdW-DF2": 6.38, "RPBE": 6.75}, {"member": "4%", "r²SCAN+rVV10": 4.42, "HSE06+rVV10": 4.8, "rev-vdW-DF2": 4.52, "RPBE": 4.97}, {"member": "6%", "r²SCAN+rVV10": 2.41, "HSE06+rVV10": 2.76, "rev-vdW-DF2": 2.56, "RPBE": 3.0}], "agreement": {"margin": 0.1, "all methods": {"on_each_member's_sign": {"agree": 4, "disagree": 0}, "on_each_pair's_order": {"agree": 6, "disagree": 0}}, "HSE06+rVV10 against r²SCAN+rVV10": {"on_each_member's_sign": {"agree": 4, "disagree": 0}, "on_each_pair's_order": {"agree": 6, "disagree": 0}, "mean_difference": 0.602, "mean_absolute_difference_as_percent_of_the_mean_size": 11.3, "mean_absolute_difference_in_changes_between_members_as_percent_of_their_mean_size": 12.6}, "rev-vdW-DF2 against r²SCAN+rVV10": {"on_each_member's_sign": {"agree": 4, "disagree": 0}, "on_each_pair's_order": {"agree": 6, "disagree": 0}, "mean_difference": -0.22, "mean_absolute_difference_as_percent_of_the_mean_size": 6.5, "mean_absolute_difference_in_changes_between_members_as_percent_of_their_mean_size": 18.5}, "RPBE against r²SCAN+rVV10": {"on_each_member's_sign": {"agree": 4, "disagree": 0}, "on_each_pair's_order": {"agree": 6, "disagree": 0}, "mean_difference": 0.0825, "mean_absolute_difference_as_percent_of_the_mean_size": 10.3, "mean_absolute_difference_in_changes_between_members_as_percent_of_their_mean_size": 26.8}}}, {"quantity": "the atom's binding energy in the deepest minimum that was found at the opening with the sheet's atoms in their places, from the free atom (positive where it binds), in eV", "methods_and_checks": ["Plane-wave PAW DFT in our DFT code, on a neutral, free-standing sheet. r²SCAN+rVV10 (in TaS₂ and NbS₂, rev-vdW-DF2) relaxed the minima and paths, which the learned potential PET-MAD-S 1.6 proposed, and the other functionals are single points at its structures. The barriers are unchecked, as we found no measured one for a metal's passage through a known opening. Against related measurements, mostly on supported sheets or bulk crystals, r²SCAN+rVV10 missed two of our marks. Taking a top under the free atom's energy plus 0.3 eV as passable, it gave 4 of 5 reported outcomes (3 of them inferred with DFT's help), but not the only one that was blocked, Au at bilayer silica. For K on graphene it gave a binding 46% (0.46 eV) stronger, and a height just over 7% lower, than those on graphite, against marks of 25% and 7%. It met our marks on 6 bond lengths in graphene's holes (1.2% off on average; 4 are EXAFS fits of N-doped carbon powders) and on adatoms' sites and magnetism (5 of 6 right, but not Co's site). The search can miss a lower path or minimum. A second one, with other random starts and twice the effort, moved 5 of 58 random cases' barriers by over 0.1 eV: one down by 0.4 eV (53%), and four up by 8 to 14%. Another learned potential led DFT to a barrier over 0.1 eV lower in 2 of 27 (by 4 to 5%), and to such a deeper minimum in 1 of 28 (by 7% of its binding). Cells about twice as large moved 10 barriers by 0.05 eV on average (1.5% of their mean, but 45% of the smallest), and their binding energies by up to 7%, though the cases that depend most on the k-mesh weren't among them. In 4 cases VASP, on the same structures, differed by up to 0.02 eV in the barrier (at most 8%) and up to 0.13 eV in the binding energy (29% of that one)."], "members": [{"member": "0%", "r²SCAN+rVV10": 0.82, "HSE06+rVV10": 0.27, "rev-vdW-DF2": 0.78, "RPBE": 0.14}, {"member": "2%", "r²SCAN+rVV10": 0.98, "HSE06+rVV10": 0.43, "rev-vdW-DF2": 1.12, "RPBE": 0.44}, {"member": "4%", "r²SCAN+rVV10": 1.16, "HSE06+rVV10": 0.46, "rev-vdW-DF2": 1.54, "RPBE": 0.8}, {"member": "6%", "r²SCAN+rVV10": 1.42, "HSE06+rVV10": 0.72, "rev-vdW-DF2": 1.77, "RPBE": 1.05}], "agreement": {"margin": 0.1, "all methods": {"on_each_member's_sign": {"agree": 4, "disagree": 0}, "on_each_pair's_order": {"agree": 5, "disagree": 0, "too_close_to_tell": 1}}, "HSE06+rVV10 against r²SCAN+rVV10": {"on_each_member's_sign": {"agree": 4, "disagree": 0}, "on_each_pair's_order": {"agree": 5, "disagree": 0, "too_close_to_tell": 1}, "mean_difference": -0.625, "mean_absolute_difference_as_percent_of_the_mean_size": 57.1, "mean_absolute_difference_in_changes_between_members_as_percent_of_their_mean_size": 30.3}, "rev-vdW-DF2 against r²SCAN+rVV10": {"on_each_member's_sign": {"agree": 4, "disagree": 0}, "on_each_pair's_order": {"agree": 6, "disagree": 0}, "mean_difference": 0.208, "mean_absolute_difference_as_percent_of_the_mean_size": 20.8, "mean_absolute_difference_in_changes_between_members_as_percent_of_their_mean_size": 74.2}, "RPBE against r²SCAN+rVV10": {"on_each_member's_sign": {"agree": 4, "disagree": 0}, "on_each_pair's_order": {"agree": 6, "disagree": 0}, "mean_difference": -0.487, "mean_absolute_difference_as_percent_of_the_mean_size": 44.5, "mean_absolute_difference_in_changes_between_members_as_percent_of_their_mean_size": 57.1}}}]}